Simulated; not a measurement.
{"formula": "Pb4MgTiNb2O12", "space_group": "Pmm2", "property": "electric field gradients and quadrupole couplings", "method": {"name": "r²SCAN", "program": "dft", "known_error": "In our tests on 74 crystals, 83 quadrupole couplings of various elements lay typically 10% from the measured ones, and within 25% four times in five, though small ones can be far off."}, "notes": ["The gradients are for atoms at rest. Vzz is the tensor's principal value of largest size. A coupling is the size of eQVzz/h, for the isotope's tabulated quadrupole moment Q (Stone, IAEA, INDC(NDS)-0833, 2021). A site's number counts its element's sites in the structure's order.", "Spin–orbit coupling is left out, which can move the gradients at and beside Pb. In our tests it moved some heavy elements' by next to nothing, and Bi's in Bi₂Se₃ by over half.", "We haven't compared a gradient at Pb1 and Pb2 with measurement, so the known error doesn't cover it.", "The remaining notes are on the crystal's structure and ground state.", "The gap in r²SCAN is typically 20 to 30% too narrow, by our tests."], "caution": "Some of these results are doubtful; see the notes after them.", "structure": {"cell": {"a": 5.718, "b": 7.947, "c": 5.818}, "sites": [["Pb", "2g", 0, 0.2451, 0], ["Pb", "2h", 0.5, 0.2304, 0.4947], ["Mg", "1a", 0, 0, 0.4502], ["Ti", "1d", 0.5, 0.5, 0.9716], ["Nb", "1b", 0, 0.5, 0.4716], ["Nb", "1c", 0.5, 0, 0.947], ["O", "2e", 0.248, 0, 0.1648], ["O", "2e", 0.2705, 0, 0.6753], ["O", "2f", 0.2497, 0.5, 0.165], ["O", "2f", 0.2534, 0.5, 0.675], ["O", "2g", 0, 0.26, 0.4023], ["O", "2h", 0.5, 0.2539, 0.9184]], "relaxed_in": "r²SCAN", "starting_structure": "a calculated one from the Materials Project"}, "values": {"sites": {"Pb1": {"Vzz_1e21_V_per_m2": -26.0, "asymmetry": 0.37}, "Pb2": {"Vzz_1e21_V_per_m2": -21.5, "asymmetry": 0.06}, "Mg": {"Vzz_1e21_V_per_m2": -0.27, "asymmetry": 0.1, "isotope": "25Mg", "quadrupole_coupling_size_MHz": 1.31, "highest_NQR_line_MHz": 0.392}, "Ti": {"Vzz_1e21_V_per_m2": 2.6, "asymmetry": 0.47, "isotope": "49Ti", "quadrupole_coupling_size_MHz": 15.5, "highest_NQR_line_MHz": 3.25}, "Nb1": {"Vzz_1e21_V_per_m2": -13.0, "asymmetry": 0.38, "Vzz_axis": "along b (towards a neighbouring O)", "isotope": "93Nb", "quadrupole_coupling_size_MHz": 100, "highest_NQR_line_MHz": 16.5}, "Nb2": {"Vzz_1e21_V_per_m2": 8.05, "asymmetry": 0.1, "Vzz_axis": "along b (towards a neighbouring O)", "isotope": "93Nb", "quadrupole_coupling_size_MHz": 62.3, "highest_NQR_line_MHz": 10.4}, "O1": {"Vzz_1e21_V_per_m2": -2.58, "asymmetry": 0.52, "isotope": "17O", "quadrupole_coupling_size_MHz": 1.6, "highest_NQR_line_MHz": 0.457}, "O2": {"Vzz_1e21_V_per_m2": 2.05, "asymmetry": 0.3, "isotope": "17O", "quadrupole_coupling_size_MHz": 1.27, "highest_NQR_line_MHz": 0.375}, "O3": {"Vzz_1e21_V_per_m2": 0.97, "asymmetry": 0.4, "isotope": "17O", "quadrupole_coupling_size_MHz": 0.602, "highest_NQR_line_MHz": 0.175}, "O4": {"Vzz_1e21_V_per_m2": 0.63, "asymmetry": 0.17, "isotope": "17O", "quadrupole_coupling_size_MHz": 0.39, "highest_NQR_line_MHz": 0.116}, "O5": {"Vzz_1e21_V_per_m2": 1.3, "asymmetry": 0.05, "isotope": "17O", "quadrupole_coupling_size_MHz": 0.806, "highest_NQR_line_MHz": 0.242}, "O6": {"Vzz_1e21_V_per_m2": 1.58, "asymmetry": 0.94, "isotope": "17O", "quadrupole_coupling_size_MHz": 0.98, "highest_NQR_line_MHz": 0.262}}}, "ground_state": {"method": "r²SCAN", "program": "dft", "energy_above_hull_meV_per_atom": 19, "magnetic_order": "none"}, "notes_on_the_results": {"notes": ["By Löwdin's projections, Nb1's d orbitals hold 3.09 electrons, and dxy + dx²−y² − (dxz + dyz)/2 − dz² is −0.03, with z along the axis of Vzz; Nb2's d orbitals hold 3.06 electrons, and dxy + dx²−y² − (dxz + dyz)/2 − dz² is +0.06, with z along the axis of Vzz. These counts move charge from anions to cations, so they compare only between sites with like neighbours, and to about 0.03 electron. A positive imbalance makes Vzz more positive, but uneven p orbitals, which aren't counted, often outweigh it.", "Where the asymmetry is near 1, Vzz's sign and axis say little.", "The remaining notes are on the crystal's structure and ground state.", "Another structure of this formula, one from the Materials Project in space group Cc, lies 6 meV per atom below the crystal."]}, "run_times": {"this_property": ["r²SCAN single point with electric field gradients (20 atoms, 150 k-points): 57 s on 4 vCPUs (Intel Xeon).", "r²SCAN single point (20 atoms, 150 k-points): 68 s on 4 vCPUs (Intel Xeon).", "Together these used 8.3 vCPU-minutes."]}}